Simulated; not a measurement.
{"formula": "BaMnS3", "space_group": "P6_3/mmc", "property": "dielectric response", "method": {"name": "PBEsol+U (U = 3.9 eV on Mn) perturbation theory, at 0 K", "program": "dft", "known_error": "In our tests of PBEsol on magnetic insulators, nearly all with a U, the electronic permittivity was typically 17% above the measured one (17 crystals, whose mean errors ran from 5 to 40%), and the static one typically 15% off, mostly too high, and at worst by about 43% (19, many measured at room temperature)."}, "notes": ["The remaining notes are on the crystal's structure and ground state.", "r²SCAN can choose the wrong magnetic order, or give one to a crystal that really has none."], "caution": "The crystal's structure or ground state is in some doubt; see the notes after the results.", "values": {"static_permittivity": null, "electronic_permittivity": null, "ionic_permittivity": null, "refractive_index": null, "principal_refractive_indices": null, "birefringence": null, "reflectance_below_the_gap": null, "electronic_polarisability_Å3_per_formula_unit": null, "static_permittivity_tensor": null, "electronic_permittivity_tensor": null, "born_charges_e": null, "infrared_active_frequencies_cm-1": null, "permittivity_that_each_adds": null, "other_optical_frequencies_cm-1": null, "highest_polar_longitudinal_frequency_cm-1": null}, "structure": {"cell": {"a": 6.7, "c": 5.747}, "sites": [["Ba", "2c", "1/3", "2/3", 0.25], ["Mn", "2a", 0, 0, 0], ["S", "6h", 0.8404, 0.6808, 0.25]], "relaxed_in": "r²SCAN", "starting_structure": "a calculated one, made by putting other elements into a structure from the Materials Project or the Crystallography Open Database and relaxing it with the learned potential PET-OMat"}, "ground_state": {"method": "r²SCAN", "program": "dft", "energy_above_hull_meV_per_atom": 5, "magnetic_order": "antiferromagnetic"}, "notes_on_the_results": {"notes": ["No permittivity is given. In r²SCAN the gap is under 0.3 eV, so the crystal was relaxed again in PBEsol+U, with a U of 3.9 eV on Mn. These results are for that crystal, and the structure that is given is the one from which it began. The new cell is 3.2% smaller. In PBEsol+U the crystal has no gap, so it screens a steady field completely.", "The remaining notes are on the crystal's structure and ground state.", "The crystal lies 5 meV per atom above another structure of this formula, one from OQMD in space group Pnma.", "Calculated moments can open a gap as narrow as this crystal's in one that is really a metal, as r²SCAN's do in TaSe₂, though a real gap may also be wider."]}, "run_times": {"this_property": ["r²SCAN+U single point, 12 runs (20 atoms, spin-polarised): from 7 s to 16 s (both of those: 18 k-points, light settings) on 4 vCPUs, summing to 2.5 min.", "r²SCAN+U single point (20 atoms, 180 k-points, spin-polarised): 33 s on 16 vCPUs (Intel Xeon).", "r²SCAN+U search for the lowest filling of the orbitals, 2 runs (20 atoms, 8 k-points, spin-polarised, light settings): 12 to 15 s each on 4 vCPUs (AMD EPYC).", "r²SCAN+U relaxation (20 atoms, 100 k-points, spin-polarised, 4 steps): 10 s on 16 vCPUs (AMD EPYC).", "PBEsol+U single point, 12 runs (20 atoms, spin-polarised): from 6 s (18 k-points, light settings) to 18 s (24 k-points) on 4 vCPUs, summing to 2.2 min.", "PBEsol+U single point (20 atoms, 216 k-points, spin-polarised): 20 s on 16 vCPUs (Intel Xeon).", "PBEsol+U search for the lowest filling of the orbitals, 2 runs (20 atoms, 8 k-points, spin-polarised, light settings): 8 to 11 s each on 4 vCPUs.", "PBEsol+U relaxation, 2 runs (20 atoms, spin-polarised): 12 s (48 k-points, 6 steps) and 33 s (100 k-points, 3 steps) on 16 vCPUs (Intel Xeon).", "PBEsol+U single point with band energies, 2 runs (20 atoms, 216 k-points, spin-polarised): 13 s (bands at 37 k-points) and 56 s (bands at 110 k-points) on 16 vCPUs.", "Together these used 69 vCPU-minutes."]}}